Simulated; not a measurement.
{"series": "Loss of NMe2 from MF(NMe2)3 as a radical, in the gas", "what_changes": "the central atom, M", "about": "These values are gathered from the members' own records, and the series may have further members that aren't given here. A pair of members is compared in the methods that have both. The methods disagree on it if two put it in opposite orders, each by more than any stated margin, and it's otherwise too close to tell if one is within that margin. Signs are counted likewise. A percentage is null where the mean size is within the margin. Agreement between methods doesn't show that they're right.", "quantities": [{"quantity": "the reaction's enthalpy at 298 K, in kJ/mol", "methods_and_checks": [{"for": ["TiF(NMe2)3", "ZrF(NMe2)3", "HfF(NMe2)3"], "about": "Single points, in Gaussian bases, on PBE0-D3(BJ) structures, with shared vibrational and spin–orbit terms. CCSD(T) is in a triple-zeta basis, with MP2's correction to quadruple zeta. A member may never have been made. The check that follows covers only the members that are marked as within it. On 30 measured transition metals' bond enthalpies (nearly all to F, Cl or methyl, and none of them to Zr or Hf), ωB97M-V is off by a mean of 18 kJ/mol (4.8%), and passes the marks that were set beforehand."}, {"for": ["SiF(NMe2)3"], "about": "Single points, in Gaussian bases, on PBE0-D3(BJ) structures, with shared vibrational and spin–orbit terms. CCSD(T) is in a triple-zeta basis, with MP2's correction to quadruple zeta. A member may never have been made. The check that follows covers only the members that are marked as within it. On 36 measured main-group bond enthalpies (nearly all to H, halogens or alkyls, and none of them to Ga or In), ωB97M-V is off by a mean of 10 kJ/mol (3.1%), and passes the marks that were set beforehand."}], "members": [{"member": "TiF(NMe2)3", "note": "ωB97M-V's reaction energy is 33 kJ/mol below CCSD(T)'s 354 (both electronic), so the main value is unsure.", "ωB97M-V": 310.3, "PBE0-D3(BJ)": 309.8, "r²SCAN-D4": 321.5, "ωB97M(2)": 335.7, "CCSD(T)": 342.9}, {"member": "ZrF(NMe2)3", "ωB97M-V": 367.5, "PBE0-D3(BJ)": 351.2, "r²SCAN-D4": 341.6, "ωB97M(2)": 371.2, "CCSD(T)": 372.1}, {"member": "HfF(NMe2)3", "ωB97M-V": 391.6, "PBE0-D3(BJ)": 371.9, "r²SCAN-D4": 363.2, "ωB97M(2)": 396.0, "CCSD(T)": 395.7}, {"member": "SiF(NMe2)3", "ωB97M-V": 430.6, "PBE0-D3(BJ)": 400.1, "r²SCAN-D4": 384.6, "ωB97M(2)": 428.7, "CCSD(T)": 426.7}], "agreement": {"margin": 4.0, "all methods": {"on_each_member's_sign": {"agree": 4, "disagree": 0}, "on_each_pair's_order": {"agree": 6, "disagree": 0}}, "PBE0-D3(BJ) against ωB97M-V": {"on_each_member's_sign": {"agree": 4, "disagree": 0}, "on_each_pair's_order": {"agree": 6, "disagree": 0}, "mean_difference": -16.8, "mean_absolute_difference_as_percent_of_the_mean_size": 4.5, "mean_absolute_difference_in_changes_between_members_as_percent_of_their_mean_size": 24.3}, "r²SCAN-D4 against ωB97M-V": {"on_each_member's_sign": {"agree": 4, "disagree": 0}, "on_each_pair's_order": {"agree": 6, "disagree": 0}, "mean_difference": -22.3, "mean_absolute_difference_as_percent_of_the_mean_size": 7.4, "mean_absolute_difference_in_changes_between_members_as_percent_of_their_mean_size": 45.2}, "ωB97M(2) against ωB97M-V": {"on_each_member's_sign": {"agree": 4, "disagree": 0}, "on_each_pair's_order": {"agree": 6, "disagree": 0}, "mean_difference": 7.9, "mean_absolute_difference_as_percent_of_the_mean_size": 2.4, "mean_absolute_difference_in_changes_between_members_as_percent_of_their_mean_size": 21.5}, "CCSD(T) against ωB97M-V": {"on_each_member's_sign": {"agree": 4, "disagree": 0}, "on_each_pair's_order": {"agree": 6, "disagree": 0}, "mean_difference": 9.35, "mean_absolute_difference_as_percent_of_the_mean_size": 3.0, "mean_absolute_difference_in_changes_between_members_as_percent_of_their_mean_size": 28.6}}}, {"quantity": "the length of the bond that breaks, in Å", "methods_and_checks": ["Relaxed in PBE0-D3(BJ), in the DFT code. On 33 measured gas-phase bond lengths, PBE0-D3(BJ) is off by a mean of 0.009 Å (0.5%), and passes the marks that were set beforehand."], "members": [{"member": "TiF(NMe2)3", "PBE0-D3(BJ)": 1.882}, {"member": "ZrF(NMe2)3", "PBE0-D3(BJ)": 2.033}, {"member": "HfF(NMe2)3", "PBE0-D3(BJ)": 2.02}, {"member": "SiF(NMe2)3", "PBE0-D3(BJ)": 1.701}]}]}